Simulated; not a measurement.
{"formula": "K2PdP2", "space_group": "Cmcm", "property": "refractive index and optical absorption", "method": {"name": "r²SCAN+rVV10 by independent particles, moved to HSE06's gap, without excitons, local fields, phonons or spin–orbit coupling", "program": "dft", "known_error": "In our tests on 54 crystals with direct gaps over 1.2 eV, it missed the refractive index measured below the gap by 3% on average, while Abbe numbers were about a quarter too high, and absorption near the edge was often only half the measured."}, "notes": ["The onsets share the error of HSE06's gap. In our tests on nine compounds of Pd, Pt or Ir without moments, none an oxide, fluoride or chloride, HSE06 missed the measured gap by 0.3 eV on average, either way.", "Coordinates of k are in the reciprocal axes of the conventional cell."], "caution": "Some of these results are doubtful; see the notes after them.", "values": {"refractive_index_at_long_wavelengths": 2.72, "electronic_permittivity": 7.38, "refractive_index_at_589_nm": 3.57, "refractive_index_at_589_nm_by_polarisation": {"along a": 2.72, "along b": 3.66, "along c": 4.17}, "birefringence_at_long_wavelengths": 0.524, "birefringence_at_589_nm": 1.451, "abbe_number": null, "onset_of_direct_absorption_at_1_per_μm_eV": 2.2, "onset_above_band_gap_eV": 0.42, "onset_of_direct_absorption_at_10_per_μm_eV": 2.37, "direct_absorption_at_589_nm_per_μm": 0.53, "efficiency_of_an_ideal_solar_cell_0.5_μm_thick_by_direct_absorption_percent": 17.3}, "structure": {"cell": {"a": 6.281, "b": 14.015, "c": 5.838}, "sites": [["K", "4c", 0, 0.2098, 0.25], ["K", "4c", 0, 0.5797, 0.25], ["Pd", "4a", 0, 0, 0], ["P", "8g", 0.1726, 0.8876, 0.25]], "relaxed_in": "r²SCAN+rVV10", "starting_structure": "a calculated one from the Materials Project"}, "ground_state": {"method": "r²SCAN+rVV10", "program": "dft", "energy_above_hull_meV_per_atom": 0, "magnetic_order": "none"}, "notes_on_the_results": {"notes": ["Every transition is moved up by 0.72 eV, which makes the least direct gap 1.88 eV, as in HSE06. The band gap in HSE06 is 1.78 eV, and without phonons nothing is absorbed between the two.", "The transition across r²SCAN+rVV10's least direct gap, at the zone-boundary point k = (0.5, 0.5, 0), is forbidden or nearly so: its Kane energy 2|p|²/m is under 0.01 eV. The first transition at that point whose mean Kane energy is 1 eV or more lies 0.98 eV higher.", "Direct absorption that is under 1 per μm, but can still matter in a thick piece, begins at the least direct gap of 1.88 eV.", "Some polarisation reaches 1 per μm at 1.96 eV, and at 2.35 eV all of them do, a spread of 0.39 eV. By axis, it is first reached at 2.35 eV along a, 1.96 eV along b and 2.19 eV along c.", "Up to 9 eV, the mean ε₂, smoothed, has peaks of 18 at 2.7 eV, 6.3 at 5.0 eV and 4.4 at 7.1 eV.", "Light of 589 nm lies above the direct gap, so the index there is the real part of a complex one, which we haven't tested and which can change fast with the wavelength. The mean index rises by 1.2328 from 656 to 486 nm, for an Abbe number of 2.1, which doesn't count, since the crystal absorbs at or near those wavelengths.", "Sunlight (AM1.5G) offers 20.3 mA/cm² above the band gap of 1.78 eV, of which a film 500 nm thick on a mirror, with no reflection at its front, absorbs 12.8 by direct transitions. With only the radiative loss of a perfect absorber with that gap, a film's efficiency would be 17.3%.", "The remaining notes are on the crystal's structure and ground state.", "At its size, the gap in r²SCAN+rVV10 is typically 20 to 40% too narrow, by our tests, and can be under half the real one."]}, "run_times": {"this_property": ["HSE06 single point with band energies (10 atoms, 75 k-points, bands at 10 k-points): 29 s on 16 vCPUs (AMD EPYC).", "r²SCAN+rVV10 single point with independent-particle optics, 2 runs (10 atoms, 64 k-points): 21 s (1 k-point for the optics, 26 empty bands) and 2.8 min (57 empty bands) on 4 vCPUs (AMD EPYC).", "Together these used 20 vCPU-minutes."]}}